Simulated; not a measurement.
{"formula": "Cu3Se4", "space_group": "C2/m", "property": "plasma frequency and Fermi velocity", "method": {"name": "r²SCAN", "program": "The DFT code and BoltzTraP2 26.3.1", "known_error": "In our tests on 28 metals, its plasma frequencies missed the measured ones by 13% in the median and were mostly too high, most of all in the magnets Fe and FeSn, at 1.7 and 2.6 times the measured."}, "notes": ["BoltzTraP2 interpolated the bands from 3162 irreducible k-points. The sums over the Fermi surface are at 300 K, without spin–orbit coupling. The plasma frequency is Drude's, unscreened. All electrons are taken to have one mean free path λ, which isn't calculated. Correlations that make electrons heavier are left out."], "structure": {"cell": {"a": 12.784, "b": 3.614, "c": 6.138, "beta": 113.06}, "sites": [["Cu", "2a", 0, 0, 0], ["Cu", "4i", 0.3004, 0, 0.3361], ["Se", "4i", 0.077, 0, 0.6892], ["Se", "4i", 0.345, 0, 0.7734]], "relaxed_in": "r²SCAN", "starting_structure": "a calculated one from the Alexandria database"}, "values": {"plasma_frequency_eV": 3.89, "rms_fermi_velocity_1e5_m_per_s": 4.58, "resistivity_times_mean_free_path_1e-16_ohm_m2": 16.8, "lowest_plasma_frequency_eV": 2.53, "highest_plasma_frequency_eV": 4.5, "resistivity_times_mean_free_path_along_best_axis_1e-16_ohm_m2": 13.6, "resistivity_times_mean_free_path_along_worst_axis_1e-16_ohm_m2": 29.8}, "ground_state": {"method": "r²SCAN", "program": "dft", "energy_above_hull_meV_per_atom": 78, "magnetic_order": "none"}, "notes_on_the_results": {"notes": ["The plasma frequency is 4.50 eV at 7° from the normal to the bc plane, 4.32 along b and 2.53 at 7° from c, with a root mean square of 3.89. On their own k-mesh, these sums have 0.51 states per eV and atom at the Fermi level.", "The resistivity times λ is 13.6 × 10⁻¹⁶ Ω m² at 9° from a, 14.1 along b and 29.8 at 9° from the normal to the ab plane, with a harmonic mean of 16.8."]}, "run_times": {"this_property": ["r²SCAN single point with band energies, 8 runs (7 atoms, 384 k-points): from 10 s (bands at 176 k-points) to 58 s (bands at 1,581 k-points) on 16 vCPUs, summing to 2.8 min.", "BoltzTraP2, band interpolation and Boltzmann transport, 4 runs (7 atoms): from 5 s (4 bands, 176 irreducible k-points) to 56 s (5 bands, 3,162 irreducible k-points) on 4 vCPUs (AMD EPYC), summing to 75 s.", "Together these used 49 vCPU-minutes."]}}